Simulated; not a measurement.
{"formula": "Ti2MnRh", "space_group": "P4/mmm", "property": "relaxed structure and formation energy", "method": {"name": "r²SCAN", "program": "dft", "known_error": "On alloys and other crystals with few anions or none in our tests, it missed measured formation enthalpies by 0.05 eV per atom and volumes by 1.5% on average. Its competing phases and elements may have used any of our builds. Put on one zero, their energies agreed within 0.13 meV per atom in nine of ten, but about one magnetic run in fifty ended in another state."}, "notes": ["A learned potential took the relaxation's first steps, and DFT finished it. No distortion of lower symmetry was looked for, except any that an order of spins or orbitals brings, so the crystal may be unstable against one.", "The hull is built from a list of measured and predicted phases of these elements, in the same method. Most of those were relaxed by a learned potential and then loosely by DFT, which in a few left the potential's cell as it was.", "In our tests the cohesive energies of 22 transition metals missed by 0.4 eV per atom on average, and a compound carries its elements' errors in proportion.", "The states at the Fermi level are averaged over about 0.1 eV.", "The formation energy is relative to ω-Ti (lower in r²SCAN than its usual form), antiferromagnetic δ-Mn (lower in r²SCAN than its usual form) and fcc Rh."], "caution": "Some of these results are doubtful; see the notes after them.", "structure": {"cell": {"a": 3.01, "c": 6.075}, "sites": [["Ti", "2g", 0, 0, 0.2345], ["Mn", "1c", 0.5, 0.5, 0], ["Rh", "1d", 0.5, 0.5, 0.5]], "relaxed_in": "r²SCAN", "before_relaxation": {"source": "a calculated one from the Open Quantum Materials Database", "space_group": "P4/mmm", "cell": {"a": 3.014, "c": 6.096}, "sites": [["Ti", "2g", 0, 0, 0.234], ["Mn", "1c", 0.5, 0.5, 0], ["Rh", "1d", 0.5, 0.5, 0.5]]}}, "values": {"formation_energy_eV_per_atom": -0.584, "energy_above_hull_meV_per_atom": 0, "cohesive_energy_eV_per_atom": 5.09, "band_gap_eV": 0.0, "states_at_fermi_level_per_eV_per_atom": 0.19, "unenhanced_sommerfeld_coefficient_mJ_per_K2_per_mol_of_atoms": 0.45, "density_g_per_cm3": 7.65, "volume_Å3_per_atom": 13.76, "magnetic_order": "none", "dimensions_of_bonding": 3, "is_polar": false, "nearest_neighbours_Å": {"Ti–Mn": 2.56, "Ti–Rh": 2.67}, "neighbours": {"Ti": "4 Mn at 2.56 Å, 4 Rh at 2.67 Å and 6 Ti (1 at 2.85, 4 at 3.01 and 1 at 3.23 Å)", "Mn": "8 Ti at 2.56 Å, 4 Mn at 3.01 Å and 2 Rh at 3.04 Å", "Rh": "8 Ti at 2.67 Å, 4 Rh at 3.01 Å and 2 Mn at 3.04 Å"}, "lowest_mixture_of_other_formulas": [{"formula": "Ti3Mn2Rh", "space_group": "P4/mmm", "share_of_atoms": 0.643, "formation_energy_eV_per_atom": -0.419, "structure_is_from": "OQMD"}, {"formula": "Ti2Rh", "space_group": "I4/mmm", "share_of_atoms": 0.214, "formation_energy_eV_per_atom": -0.667, "structure_is_from": "the Materials Project"}, {"formula": "TiMnRh2", "space_group": "Fm-3m", "share_of_atoms": 0.143, "formation_energy_eV_per_atom": -0.756, "structure_is_from": "the Materials Project"}], "energy_above_that_mixture_meV_per_atom": -63}, "notes_on_the_results": {"notes": ["Learned potentials relaxed some other structures of this formula and put them higher, and DFT didn't calculate them, so one may still be lower. The nearest is in space group Fm-3m, and is estimated to lie about 35 meV per atom higher.", "The relaxed crystal is itself among the listed phases, one from OQMD.", "No lower state came from starting with parallel or opposed spins.", "It has no gap, as the valence and conduction bands overlap, by at least 0.69 eV."]}, "run_times": {"relaxation_and_ground_state": ["The learned potential PET-OMat, first guess at the structure, which DFT may not use (4 atoms): 8 s on 4 vCPUs (AMD EPYC).", "r²SCAN single point (4 atoms, 192 k-points, spin-polarised): 8 s on 4 vCPUs (Intel Xeon).", "r²SCAN relaxation (4 atoms, 648 k-points, 5 steps): 11 s on 4 vCPUs (Intel Xeon).", "r²SCAN relaxation (4 atoms, 3,872 k-points, 4 steps): 11 s on 16 vCPUs (AMD EPYC).", "r²SCAN single point, 12 runs (light settings): from 5 s (4 atoms, 512 k-points) to 35 s (16 atoms, 128 k-points, spin-polarised) on 4 vCPUs (AMD EPYC), summing to 3.0 min.", "r²SCAN single point, 2 runs (4 atoms, spin-polarised, light settings): 15 s (486 k-points) and 15 s (512 k-points) on 4 vCPUs (AMD EPYC).", "r²SCAN relaxation, 2 runs (4 atoms, 576 k-points, spin-polarised, 10 steps): 25 s each on 4 vCPUs (AMD EPYC).", "r²SCAN single point with band energies, 3 runs (4 atoms, 810 k-points): from 7 s (bands at 43 k-points) to 11 s (bands at 337 k-points) on 4 vCPUs (AMD EPYC), summing to 25 s.", "r²SCAN single point with band energies (4 atoms, 810 k-points, bands at 1,111 k-points): 9 s on 16 vCPUs (AMD EPYC).", "Together these used 26 vCPU-minutes."]}}